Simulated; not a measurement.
{"formula": "Sn3Ge2Te6", "space_group": "R-3m", "property": "plasma frequency and Fermi velocity", "method": {"name": "r²SCAN+rVV10", "program": "The DFT code and BoltzTraP2 26.3.1", "known_error": "In our tests on 28 metals, its plasma frequencies missed the measured ones by 13% in the median and were mostly too high, most of all in the magnets Fe and FeSn, at 1.7 and 2.6 times the measured."}, "notes": ["BoltzTraP2 interpolated the bands from 11600 irreducible k-points. The sums over the Fermi surface are at 300 K, without spin–orbit coupling. The plasma frequency is Drude's, unscreened. All electrons are taken to have one mean free path λ, which isn't calculated. Correlations that make electrons heavier are left out."], "structure": {"cell": {"a": 4.24, "c": 63.524}, "sites": [["Sn", "3a", 0, 0, 0], ["Sn", "6c", 0, 0, 0.272], ["Ge", "6c", 0, 0, 0.4549], ["Te", "6c", 0, 0, 0.0881], ["Te", "6c", 0, 0, 0.1898], ["Te", "6c", 0, 0, 0.3624]], "relaxed_in": "r²SCAN+rVV10", "starting_structure": "a calculated one from the Alexandria database"}, "values": {"plasma_frequency_eV": 2.83, "rms_fermi_velocity_1e5_m_per_s": 4.32, "resistivity_times_mean_free_path_1e-16_ohm_m2": 29.7, "lowest_plasma_frequency_eV": 2.14, "highest_plasma_frequency_eV": 3.11, "resistivity_times_mean_free_path_along_best_axis_1e-16_ohm_m2": 24.8, "resistivity_times_mean_free_path_along_worst_axis_1e-16_ohm_m2": 48.5}, "ground_state": {"method": "r²SCAN+rVV10", "program": "dft", "energy_above_hull_meV_per_atom": 24, "magnetic_order": "none"}, "notes_on_the_results": {"notes": ["The plasma frequency is 3.11 eV in the ab plane and 2.14 along c, with a root mean square of 2.83. On their own k-mesh, these sums have 0.49 states per eV and atom at the Fermi level.", "The resistivity times λ is 24.8 × 10⁻¹⁶ Ω m² in the ab plane and 48.5 along c, with a harmonic mean of 29.7."]}, "run_times": {"this_property": ["r²SCAN+rVV10 single point with band energies, 19 runs (11 atoms, 169 k-points): from 7 s (bands at 32 k-points) to 2.4 min (bands at 1,933 k-points) on 16 vCPUs, summing to 18 min.", "BoltzTraP2, band interpolation and Boltzmann transport, 5 runs (11 atoms, 5 bands): from 3 s (32 irreducible k-points) to 10 s (1,260 irreducible k-points) on 4 vCPUs (Intel Xeon), summing to 25 s.", "BoltzTraP2, band interpolation and Boltzmann transport, 2 runs (11 atoms, 5 bands): 45 s (3,718 irreducible k-points) and 9.1 min (11,600 irreducible k-points) on 32 vCPUs.", "Together these used 10 vCPU-hours."]}}